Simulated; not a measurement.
{"formula": "CsYZnTe3", "space_group": "Cmcm", "property": "orbital make-up of the electronic states", "method": {"name": "r²SCAN+rVV10, with Löwdin's projections of the states", "program": "our DFT code", "known_error": "In our tests on 61 crystals, our DFT code and VASP agreed within 0.05 eV on a centre and 1 point on a share nine times in ten, but another choice of orbitals often changes a share by 10 to 60% of itself, and typically moves a centre by 0.1 eV, or by 0.3 for an early metal's d and 0.7 for a metal's p."}, "notes": ["Our DFT code projects the states on free atoms' orbitals, made orthogonal by Löwdin's method, and our own script averages over energy, so counts and shares are approximate.", "A shell's centre is the mean energy of the middle 80% of its filled states, over all its element's atoms, and its marks are the means around their 10% and 90% points. Its count includes its share of the bonds, so a formally empty shell has one too.", "In our tests against measurement (in arXiv:1505.05245 and arXiv:2007.11150), r²SCAN put the d states of Zn and Cd 1.6 to 3.2 eV too high.", "Energies are from the valence-band top, and states are counted down to −17 eV. A shell may have gaps between its marks, so its centre is a mean and needn't be a level. Weight in a distant band can pull a mark far out, and the centre too.", "The shares of the highest filled and the lowest empty state are means over any states that are degenerate with them. Those within 0.3 eV can differ, since a flatter band nearby can outweigh that state.", "The rest of the states lies in shells that aren't named, such as most elements' outer s, or in no orbital, as between the atoms. Most metals' empty p shells aren't projected on, so their neighbours' counts and shares take in part of that weight.", "The empty d shell of Cs isn't projected on, so the other atoms' shares take in part of that weight.", "The d shell of Y is wide enough to take in part of the neighbours' states, so its weight in the filled states can be too high.", "These states are calculated without spin–orbit coupling, which would split Cs 5p and Te 5p.", "The remaining notes are on the crystal's structure and ground state.", "The gap in r²SCAN+rVV10 is typically 20 to 30% too narrow, by our tests.", "With spin–orbit coupling a gap in r²SCAN+rVV10 is usually too narrow, so it needn't be nearer the real one than the gap without."], "values": {"filled_shells": {"Cs 5p": {"electrons_per_atom": 6.0, "centre_eV": -8.55, "lower_mark_eV": -8.8, "upper_mark_eV": -8.4}, "Y 4d": {"electrons_per_atom": 1.9, "centre_eV": null, "lower_mark_eV": null, "upper_mark_eV": -1.2}, "Zn 3d": {"electrons_per_atom": 10.0, "centre_eV": -6.93, "lower_mark_eV": -7.0, "upper_mark_eV": -6.9}, "Te 5s": {"electrons_per_atom": 1.8, "centre_eV": -10.6, "lower_mark_eV": -11.2, "upper_mark_eV": -8.3}, "Te 5p": {"electrons_per_atom": 4.9, "centre_eV": -1.91, "lower_mark_eV": -3.8, "upper_mark_eV": -0.7}}, "shares_within_0.3_eV_of_the_valence_band_top_percent": {"Te 5p": 95, "Y 4d": 2, "Zn 3d": 1, "the rest": 2}, "shares_within_0.3_eV_of_the_conduction_band_bottom_percent": {"Y 4d": 66, "Te 5p": 10, "Te 5s": 1, "the rest": 23}, "shares_of_the_highest_filled_state_percent": {"Te 5p": 97, "Zn 3d": 1, "the rest": 1}, "shares_of_the_lowest_empty_state_percent": {"Y 4d": 69, "Te 5p": 7, "the rest": 24}}, "structure": {"cell": {"a": 4.385, "b": 16.731, "c": 11.638}, "sites": [["Cs", "4c", 0, 0.2557, 0.25], ["Y", "4a", 0, 0, 0], ["Zn", "4c", 0, 0.5404, 0.25], ["Te", "4c", 0, 0.9419, 0.25], ["Te", "8f", 0, 0.3768, 0.5574]], "relaxed_in": "r²SCAN+rVV10", "starting_structure": "a measured one from the Crystallography Open Database"}, "ground_state": {"method": "r²SCAN+rVV10", "program": "our DFT code", "energy_above_hull_meV_per_atom": 0, "magnetic_order": "none"}, "notes_on_the_results": {"notes": ["Part of Y 4d lies far down, among the s bands, which pull its lower mark down to −9.3 eV, and can pull its centre too, which comes out at −2.73 eV, so neither is given as a value.", "The highest energy at which Cs 5p holds most of the states is −8.36 eV, and the next band begins 1.30 eV above that."]}, "run_times": {"this_property": ["Our DFT code, r²SCAN+rVV10 single point with density of states (12 atoms, 108 k-points, 845-point k-mesh for the density of states): 48 s on 16 vCPUs (AMD EPYC)."]}}